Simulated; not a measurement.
{"title": "On GaF₃(01-12) at its fivefold site, AlCl₃ hands one Cl to one Ga atom, and leaves with one of the surface's halogen atoms", "sort": "barrier of a ligand exchange", "process": "A model of a step in thermal atomic layer etching. Materials and reagents are varied systematically, so this pair needn't be a known or workable etch.", "equation": "F* + AlCl₃ → Cl* + AlFCl₂", "notation": "A star marks what is bound to the surface. Each gas is the one written molecule, though some would condense or form dimers, as those of Al and Ga do strongly.", "surface": "GaF₃(01-12) at its fivefold site. The reacting atom is one of the top Ga atoms, chosen for its low coordination. It starts with 5 F as neighbours, of which no F is terminal. Only paths that hand the ligand to that atom were searched.", "series": [{"series": "On fluorides and fluorinated surfaces, AlCl₃ hands one Cl to a metal atom, and leaves with one of the surface's halogen atoms", "what_changes": "the surface", "here": "GaF₃(01-12) at its fivefold site"}, {"series": "On surfaces of GaF₃, AlCl₃ hands one Cl to a metal atom, and leaves with one of the surface's halogen atoms", "what_changes": "the face or the site", "here": "GaF₃(01-12) at its fivefold site"}, {"series": "On the fivefold site of the (01-12) face of a trifluoride of corner-sharing octahedra, AlCl₃ hands one Cl to a metal atom, and leaves with one of the surface's halogen atoms", "what_changes": "the compound", "here": "GaF₃"}, {"series": "On GaF₃(01-12) at its fivefold site, a reagent hands one Cl to one Ga atom, and leaves with one of the surface's halogen atoms", "what_changes": "the reagent", "here": "AlCl₃"}, {"series": "On GaF₃(01-12) at its fivefold site, MCl₃ hands one Cl to one Ga atom, and leaves with one of the surface's halogen atoms", "what_changes": "the central atom M", "here": "Al"}, {"series": "On GaF₃(01-12) at its fivefold site, a compound of Al hands one Cl to one Ga atom, and leaves with one of the surface's halogen atoms", "what_changes": "the ligands that stay", "here": "AlCl₃"}, {"series": "On GaF₃(01-12) at its fivefold site, AlL₃ hands one L to one Ga atom, and leaves with one of the surface's halogen atoms", "what_changes": "the ligand L", "here": "Cl"}], "method": {"slab": "The slab was cut from the crystal, at r²SCAN+rVV10's lattice, as a stoichiometric and nonpolar one whose ending the learned potential PET-MAD chose. Both its sides were relaxed in r²SCAN+rVV10 before its lowest atoms were held. For this record DFT relaxed all but the 56 held atoms of the slab's 192 (Ga₄₈F₁₄₄), in a periodic cell of 14.21 by 14.21 Å at 86° (2.01 nm²) that is 27.5 Å high.", "dft": "Plane-wave PAW DFT, with a cutoff of 570 eV (around which the plane waves fade out), the Γ point alone, Gaussian smearing of 0.02 eV and a dipole correction. Each gas is one molecule in a box, at the same cutoff. Structures were converged on r²SCAN+rVV10's own forces, to 0.03 eV/Å unless a doubt says otherwise, by our optimiser, in which a learned potential only chooses the next point. Each energy is then a single point with a search for lower electronic states, magnetic ones included. The values in HSE06-D3(BJ), rev-vdW-DF2, RPBE and ωB97M-V are such single points on r²SCAN+rVV10's structures, and not those methods' own minima or saddles. RPBE has no dispersion term, so can put a state that dispersion binds, as it does a large adsorbed molecule, far too high.", "search": "Paths were searched with the potential PET-MAD (PET-MAD-S 1.6, learned from r²SCAN without spin), with D3(BJ) added. From 48 choices of reacting atoms it relaxed 248 poses with the bonds half made, tried to climb from 37 of them to saddles, and drove the bonds from 20 other starts, and found 23 paths, repeats included. The choices were of these sorts: Al goes to a terminal F that isn't bonded to that Ga atom; Al goes to a bridging F of the same Ga atom; Al goes to a bridging F that isn't bonded to that Ga atom. 6 of the lowest paths were then tried in DFT. The record gives one that runs downhill from the gas if there is one, and otherwise the lowest, preferring those without side reactions. A lower path, or another reaction altogether, may exist. Any barrier between the gas and the path's start wasn't searched for in DFT. Where a path's products lie above its saddle, it was ranked mostly by their energy in the potential. The potential also searched for deeper bound states, from about 30 starts in which the ligand had already passed.", "zero_point_terms": "They are harmonic, from the vibrations of 12 atoms at and around the reacting bonds, with all the others held.", "warnings": "The optimiser's points go through the program's interface for dynamics, which can warn of a trajectory's energy whenever the search jumps to an unrelated structure. A real change of electronic state at a given structure shows against its single point, and is then listed as a doubt."}, "known_errors": ["This sort missed our check against the temperatures at which chlorosilanes begin to exchange Cl for F on fluoride powders, which tests only an order. Over 14 cases, the path's highest point over the free reagent in r²SCAN+rVV10 put 16 of 22 like pairs (73%) in the measured order, where the mark was 75% and chance gives 50%. No other reagent or sort of surface was tested. Si(CH₃)₄, which doesn't react, lay above SiCl₄ on 5 of the 5 fluorides that have both values, where the mark was 5 of 6. No single step's measured barrier was found.", "A search with twice the effort and another seed led DFT to a highest saddle or a product over 0.1 eV lower in 8 of 28 repeated cases (by up to 1.19 eV), and to another sort of outcome in 3. On bare oxides alone, it found a lower one in 4 of 7. A finer k-mesh changed 14 cases' energies by 0.003 eV on average (0.4% of their mean size), and by at most 0.01.", "Molecules and crystals passed our check of the changes between like cases, against measured or tabulated enthalpies, which include the vibrations that these energies lack. r²SCAN+rVV10's mean errors, with their shares of the enthalpies' mean size, were 0.17 eV (5%) for 19 sublimations of halides, 0.10 eV (9%) for 13 gaseous dimers and adducts, 0.31 eV (33%) for 9 gas reactions that each exchange two to four F for Cl (half of it from InF₃ alone) and 0.33 eV (35%) for 4 reactions that form gaseous acetylacetonates. In the first two groups its values mostly lie above the enthalpies. On r²SCAN+rVV10's structures the four shares were 4, 8, 50 and 52% in HSE06-D3(BJ); 11, 10, 39 and 46% in rev-vdW-DF2; 43, 42, 41 and 53% in RPBE; 4, 5, 35 and 24% in ωB97M-V.", "Energies are electronic ones, extrapolated to no smearing, with no zero-point, thermal or entropy terms and no spin–orbit coupling. They hold for this slab and coverage, and the slab's size wasn't varied for this case."], "reacting_bonds": {"site_and_mechanism": "Al goes to a terminal F that isn't bonded to that Ga atom", "bonds_to_form": ["Cl196–Ga44", "Al193–F183"], "bonds_to_break": ["Al193–Cl196"]}, "outcome": "No saddle was found on this path. The atoms were dragged into the product's bonding, and fell out of it when they were let go. So as far as it was followed, this path needs only the rise to the products apart. The rest of the way to the gas wasn't calculated. Off this path, a larger rise is the leaving molecule's desorption (with any later settling of the surface), after the exchange, from the most strongly bound state that a separate search found.", "values": [{"quantity": "rise with no saddle", "definition": "The energy of the products apart less that of the adsorbed complex. r²SCAN+rVV10 found no saddle on the way. The other methods didn't test for one.", "eV": {"HSE06-D3(BJ)": 1.86, "rev-vdW-DF2": 1.57, "RPBE": 0.29, "ωB97M-V": 2.01}, "zero_point_term_to_add_eV": {"r²SCAN+rVV10": -0.07}}, {"quantity": "adsorption energy", "definition": "The energy of the adsorbed complex less that of the reactants apart. It's negative where the gas binds. That state is a chemically bound adduct, with Al193–F177 formed. Only places near the reacting sites were searched.", "eV": {"r²SCAN+rVV10": -2.57, "HSE06-D3(BJ)": -2.33, "rev-vdW-DF2": -2.04, "RPBE": -0.62, "ωB97M-V": -2.49}, "agreement": "The slab's 4 methods with dispersion agree on the sign, and span 0.53 eV, or 21% of r²SCAN+rVV10's value. RPBE, without dispersion, has the same sign as r²SCAN+rVV10.", "zero_point_term_to_add_eV": {"r²SCAN+rVV10": 0.07}}, {"quantity": "reaction energy", "definition": "The energy of the products apart less that of the reactants apart. It's negative where the step releases energy. The surface after was relaxed from this path's end, and may not be in its lowest form.", "eV": {"r²SCAN+rVV10": -0.44, "HSE06-D3(BJ)": -0.47, "rev-vdW-DF2": -0.48, "RPBE": -0.34, "ωB97M-V": -0.49}, "agreement": "The slab's 4 methods with dispersion agree on the sign, and span 0.05 eV, or 11% of r²SCAN+rVV10's value. RPBE, without dispersion, has the same sign as r²SCAN+rVV10.", "zero_point_term_to_add_eV": {"r²SCAN+rVV10": 0.0}}, {"quantity": "energy of the deepest bound state that a separate search found", "definition": "From the reactants apart. The potential proposed it, and DFT relaxed it. The way into it wasn't calculated. In it the exchange is done, and the molecule that is to leave is still adsorbed.", "eV": {"r²SCAN+rVV10": -3.13, "HSE06-D3(BJ)": -2.98, "rev-vdW-DF2": -2.7, "RPBE": -1.7, "ωB97M-V": -3.08}, "agreement": "The slab's 4 methods with dispersion agree on the sign, and span 0.43 eV, or 14% of r²SCAN+rVV10's value. RPBE, without dispersion, has the same sign as r²SCAN+rVV10."}, {"quantity": "rise from that state", "definition": "The energy of the leaving gas and the surface after the step, less that state's. It is the leaving molecule's desorption (with any later settling of the surface), after the exchange, from the most strongly bound state that a separate search found. It matters only if the molecule reaches that state. The other values count from the path's own states.", "eV": {"r²SCAN+rVV10": 2.69, "HSE06-D3(BJ)": 2.51, "rev-vdW-DF2": 2.22, "RPBE": 1.36, "ωB97M-V": 2.59}, "agreement": "The slab's 4 methods with dispersion span 0.47 eV, or 17% of r²SCAN+rVV10's value."}], "notes": ["Once the gas had left, the ligand moved to another atom, from Ga44 to Ga45.", "DFT also converged a saddle of a proposed path, at -2.20 eV from the reactants apart, which isn't on the path that is given."], "states": {"about": "All of these are r²SCAN+rVV10's, unless a key names another method. An atom's number is its place in the cell, and a bonded neighbour is any atom within about 1.3 times the sum of the covalent radii, which at a saddle can be a mere contact. Energies count from the surface before the step, with any arriving gas far away. A slab's gap and edges are those of the whole thin slab at its k-points, surface states and underside included, so they aren't the material's own. Where a molecule has no bound empty level, its LUMO is a state of its box. The dipole is the whole cell's, and is positive where its positive end is on top.", "in_order": [{"state": "the surface before the step", "is": "a minimum", "bonded_neighbours_Å": {"Ga44": "F173 1.83, F96 1.84, F172 1.84, F171 1.85, F175 1.85", "F183": "Ga45 1.74"}, "bader_charges_e": {"Ga44": 2.23, "F183": -0.72}, "gap_eV": {"r²SCAN+rVV10": 4.49, "HSE06-D3(BJ)": 6.03}, "band_edges_from_the_vacuum_eV": {"r²SCAN+rVV10": {"highest_filled": -10.25, "lowest_empty": -5.76}, "HSE06-D3(BJ)": {"highest_filled": -11.43, "lowest_empty": -5.4}}, "dipole_e_Å": 0.0}, {"state": "the arriving gas", "is": "a molecule of AlCl₃", "lengths_Å": {"Al193–Cl196": 2.07}, "bonded_neighbours_Å": {"Al193": "Cl195 2.07, Cl196 2.07, Cl194 2.07", "Cl196": "Al193 2.07"}, "bader_charges_e": {"Al193": 2.44, "Cl196": -0.81}, "homo_lumo_gap_eV": {"r²SCAN+rVV10": 6.51, "HSE06-D3(BJ)": 7.14}}, {"state": "the adsorbed complex", "is": "a minimum off the path, the lowest that was found with the gas whole, which may lie at another site", "energy_eV": -2.57, "lengths_Å": {"Al193–Cl196": 2.35, "Al193–F177": 1.84, "Al193–F184": 1.85}, "bonded_neighbours_Å": {"F177": "Al193 1.84, Ga15 1.93", "F184": "Al193 1.85, Ga48 1.91", "Al193": "F177 1.84, F184 1.85, Cl195 2.08, Cl194 2.33, Cl196 2.35", "Cl196": "Ga44 2.26, Al193 2.35"}, "bader_charges_e": {"F177": -0.84, "F184": -0.82, "Al193": 2.55, "Cl196": -0.64, "sum over the atoms from the gas": 0.45}, "gap_eV": {"r²SCAN+rVV10": 3.03, "HSE06-D3(BJ)": 4.06}, "dipole_e_Å": 0.31, "other_bonds_since_the_reactants": "Ga29–Cl194, F177–Al193 and F184–Al193 formed"}, {"state": "the path's start", "is": "a minimum", "energy_eV": -2.32, "lengths_Å": {"Cl196–Ga44": 2.34, "Al193–F183": 1.77, "Al193–Cl196": 2.24}}, {"state": "the path's end", "is": "no minimum, but the point to which the atoms were dragged", "energy_eV": -0.4, "lengths_Å": {"Cl196–Ga44": 2.64, "Al193–F183": 1.64, "Al193–Cl196": 3.68}, "other_bonds_since_the_reactants": "Ga45–Cl196 formed, and Ga45–F183 parted"}, {"state": "the surface after the step", "is": "a minimum", "lengths_Å": {"Cl196–Ga44": 3.88}, "bonded_neighbours_Å": {"Ga44": "F173 1.83, F96 1.84, F172 1.84, F171 1.84, F175 1.85", "Cl196": "Ga45 2.13"}, "bader_charges_e": {"Ga44": 2.22, "Cl196": -0.56}, "gap_eV": {"r²SCAN+rVV10": 3.33, "HSE06-D3(BJ)": 4.38}, "band_edges_from_the_vacuum_eV": {"r²SCAN+rVV10": {"highest_filled": -9.01, "lowest_empty": -5.69}, "HSE06-D3(BJ)": {"highest_filled": -9.7, "lowest_empty": -5.32}}, "dipole_e_Å": 0.09, "other_bonds_since_the_reactants": "Ga45–Cl196 formed"}, {"state": "the leaving gas", "is": "a molecule of AlCl₂F", "lengths_Å": {"Al193–F183": 1.63}, "bonded_neighbours_Å": {"F183": "Al193 1.63", "Al193": "F183 1.63, Cl195 2.06, Cl194 2.06"}, "bader_charges_e": {"F183": -0.87, "Al193": 2.5}, "homo_lumo_gap_eV": {"r²SCAN+rVV10": 6.72, "HSE06-D3(BJ)": 7.36}}]}, "structures": {"about": "Positions in Å of the reacting groups and the atoms that hold them, with the vacuum along +z. The minima and saddles are r²SCAN+rVV10's. The slab is periodic in its plane, so two bonded atoms may be printed a cell apart.", "the path's start": "Ga44 1.21 7.73 14.96; Ga45 1.02 4.13 14.99; F96 -0.57 7.29 15.34; F171 2.99 8.07 14.47; F172 0.92 9.54 15.36; F173 0.71 8.05 13.14; F175 1.50 5.88 14.52; F183 0.77 4.55 16.80; Al193 0.66 5.68 18.15; Cl194 1.86 5.01 19.70; Cl195 -1.38 6.03 18.39; Cl196 1.77 7.39 17.21", "the surface after the step": "Ga44 1.17 7.77 14.68; Ga45 0.96 4.22 15.15; F96 -0.48 7.33 15.36; F171 2.97 8.10 14.45; F172 1.01 9.45 15.43; F173 0.60 8.19 12.99; F175 1.55 5.97 14.48; Cl196 0.54 4.84 17.15", "the deeper bound state": "Ga29 -2.08 11.27 14.86; Ga44 1.15 7.76 14.67; Ga45 0.97 4.25 15.15; F96 -0.48 7.35 15.37; F171 2.95 8.11 14.49; F172 0.98 9.49 15.36; F173 0.61 8.20 12.98; F175 1.55 5.97 14.44; F183 -1.43 10.91 16.62; F184 1.06 11.69 16.74; Al193 -0.21 11.10 17.85; Cl194 -0.69 12.69 19.08; Cl195 0.38 9.22 18.53; Cl196 0.61 4.92 17.14"}, "run_times": ["search for a molecule's low forms with the learned potential OrbMol-v2, 2 runs (4 atoms): 10 to 14 s each on 8 vCPUs (AMD EPYC).", "search for the step's paths with the learned potential PET-MAD and D3(BJ) (196 atoms): 9,475 s on 16 vCPUs (AMD EPYC).", "r²SCAN+rVV10 relaxation, with the learned potential PET-MAD choosing the steps, 12 runs (192 to 196 atoms): 59 to 624 s each on 16 vCPUs (AMD EPYC, Intel Xeon).", "r²SCAN+rVV10 single point, with a search for lower electronic states, 14 runs (192 to 196 atoms): 102 to 460 s each on 16 vCPUs (AMD EPYC, AMD EPYC 9755, Intel Xeon, Intel Xeon 6975P-C).", "r²SCAN+rVV10 relaxation of a molecule in the DFT code, with the learned potential PET-MAD choosing the steps, 3 runs (4 atoms): 24 to 67 s each on 8 vCPUs (Intel Xeon).", "r²SCAN+rVV10 single point of a molecule in the DFT code, with a search for lower electronic states, 5 runs (4 atoms): 20 to 39 s each on 8 vCPUs (AMD EPYC, Intel Xeon).", "r²SCAN+rVV10 search for saddles and their ends in the DFT code, with the learned potential PET-MAD choosing the steps (196 atoms): 3,548 s on 16 vCPUs (AMD EPYC).", "rev-vdW-DF2 single point of a molecule in the DFT code, with a search for lower electronic states, 4 runs (4 atoms): 22 to 28 s each on 8 vCPUs (AMD EPYC, Intel Xeon).", "RPBE single point of a molecule in the DFT code, with a search for lower electronic states, 4 runs (4 atoms): 10 to 17 s each on 8 vCPUs (AMD EPYC, Intel Xeon).", "HSE06-D3(BJ) single point of a molecule in the DFT code, with a search for lower electronic states, 4 runs (4 atoms): 23 to 34 s each on 8 vCPUs (AMD EPYC, Intel Xeon).", "ωB97M-V single point of a molecule in the DFT code, with a search for lower electronic states, 4 runs (4 atoms): 54 to 80 s each on 8 vCPUs (AMD EPYC, Intel Xeon).", "rev-vdW-DF2 single point, with a search for lower electronic states, 4 runs (192 to 196 atoms): 66 to 150 s each on 16 vCPUs (AMD EPYC, Intel Xeon 6975P-C).", "RPBE single point, with a search for lower electronic states, 4 runs (192 to 196 atoms): 50 to 105 s each on 16 vCPUs (AMD EPYC, Intel Xeon).", "HSE06-D3(BJ) single point, with a search for lower electronic states, 3 runs (192 atoms): 19 to 21 s each on one H200.", "ωB97M-V single point, with a search for lower electronic states, 3 runs (192 atoms): 53 to 58 s each on one H200.", "rev-vdW-DF2 single points on 2 structures in the DFT code, with a search for lower electronic states (196 atoms): 234 s on 16 vCPUs (AMD EPYC).", "RPBE single points on 2 structures in the DFT code, with a search for lower electronic states (196 atoms): 144 s on 16 vCPUs (AMD EPYC).", "HSE06-D3(BJ) single points on 2 structures in the DFT code, with a search for lower electronic states (196 atoms): 46 s on one H100.", "ωB97M-V single points on 2 structures in the DFT code, with a search for lower electronic states (196 atoms): 113 s on one H100.", "r²SCAN+rVV10 force constants by finite differences in the DFT code, 3 runs (192 to 196 atoms): 720 to 2,692 s each on 16 vCPUs (AMD EPYC, Intel Xeon).", "r²SCAN+rVV10 force constants by finite differences in the DFT code, 2 runs (4 atoms): 134 to 138 s each on 8 vCPUs (Intel Xeon).", "search for bound states with the learned potential PET-MAD and D3(BJ) (196 atoms): 434 s on 16 vCPUs (AMD EPYC).", "HSE06-D3(BJ) single point, with a search for lower electronic states (196 atoms): 22 s on one H100.", "ωB97M-V single point, with a search for lower electronic states (196 atoms): 62 s on one H100.", "search for low forms with the learned potential PET-MAD and D3(BJ) (192 atoms): 2,413 s on 16 vCPUs (AMD EPYC).", "r²SCAN+rVV10 relaxation of a molecule in the DFT code, with the learned potential OrbMol-v2 choosing the steps, 2 runs (4 atoms): 14 to 15 s each on 16 vCPUs (AMD EPYC)."]}